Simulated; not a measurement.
{"formula": "NaLiWF6", "space_group": "C2/c", "property": "relaxed structure and formation energy", "method": {"name": "r²SCAN+U (U = 3 eV on W)", "program": "dft", "known_error": "On oxides and halides with a U in our tests, it missed measured formation enthalpies by 0.03 eV per atom and volumes by 1% on average. Its competing phases and elements may have used any of our builds. Put on one zero, their energies agreed within 0.13 meV per atom in nine of ten, but about one magnetic run in fifty ended in another state."}, "notes": ["A learned potential took the relaxation's first steps, and DFT finished it. No distortion of lower symmetry was looked for, except any that an order of spins or orbitals brings, so the crystal may be unstable against one.", "The values with spin–orbit coupling rest on a further run, with no atom moved and the spins started along c. All the others leave it out.", "The hull is built from a list of measured and predicted phases of these elements, in the same method. Most of those were relaxed by a learned potential and then loosely by DFT, which in a few left the potential's cell as it was.", "The energies of the metals with a U, and of O₂, F₂ and Cl₂, each have a shift that is fitted to measured formation enthalpies.", "In our tests on fluorides of Cr and Co, the method favoured the metal's higher valence by about 0.2 eV per metal atom, which bears on the energy above the hull.", "A label such as F1 counts that element's sites, in the structure's order.", "The formation energy is relative to bcc Na, bcc Li, W's fitted energy and F₂'s fitted energy.", "Our list of phases has no other structure of this formula, so none was compared.", "The formation energy isn't corrected for spin–orbit coupling.", "The gap in r²SCAN+U may be too narrow, but a U on Mo or W can also open a gap in a crystal that is really a metal.", "The magnetic orders were compared without spin–orbit coupling, which is strong on W, and can change which is lowest.", "r²SCAN+U can choose the wrong magnetic order, or give one to a crystal that really has none.", "With a U, an order of the d orbitals can distort a crystal far more than it really does."], "caution": "Some of these results are doubtful; see the notes after them.", "structure": {"cell": {"a": 5.378, "b": 8.999, "c": 9.548, "beta": 90.13}, "sites": [["Na", "4a", 0, 0, 0], ["Li", "4e", 0, 0.3236, 0.25], ["W", "4e", 0, 0.6655, 0.25], ["F", "8f", 0.1478, 0.4984, 0.6422], ["F", "8f", 0.1738, 0.1849, 0.6385], ["F", "8f", 0.177, 0.1728, 0.1415]], "relaxed_in": "r²SCAN+U (U = 3 eV on W)", "before_relaxation": {"source": "a calculated one from the Alexandria database", "space_group": "P-31c", "cell": {"a": 5.348, "c": 10.045}, "sites": [["Na", "2b", 0, 0, 0], ["Li", "2c", "1/3", "2/3", 0.25], ["W", "2d", "2/3", "1/3", 0.25], ["F", "12i", 0.0104, 0.3603, 0.6388]]}}, "values": {"formation_energy_eV_per_atom": -2.92, "energy_above_hull_meV_per_atom": 18, "band_gap_eV": 2.36, "gap_is_direct": false, "least_direct_gap_eV": 2.41, "density_g_per_cm3": 4.71, "volume_Å3_per_atom": 12.84, "magnetic_order": "ferromagnetic", "kind_of_order_is_decided_in_this_method": false, "net_moment_μB_per_formula_unit": 2.0, "band_gap_with_spin_orbit_eV": 2.36, "dimensions_of_bonding": 3, "is_polar": false, "nearest_neighbours_Å": {"Li–F": 1.96, "W–F": 1.96, "Na–F": 2.27}, "neighbours": {"Na": "6 F (2 at 2.27, 2 at 2.32 and 2 at 2.33 Å) [NaF₆ octahedron]", "Li": "6 F (2 at 1.96, 2 at 2.05 and 2 at 2.06 Å) [LiF₆ octahedron, angles 78 to 97°]", "W": "6 F (2 at 1.96, 2 at 1.97 and 2 at 2.02 Å) [WF₆ octahedron, angles 81 to 96°]", "F1": "1 W at 1.97 Å, 1 Li at 2.06 Å and 1 Na at 2.33 Å", "F2": "1 W at 1.96 Å, 1 Li at 2.05 Å and 1 Na at 2.32 Å", "F3": "1 Li at 1.96 Å, 1 W at 2.02 Å and 1 Na at 2.27 Å"}, "shortest_distances_of_other_pairs_Å": {"Li–W": 3.04, "Na–Li": 3.77, "Na–W": 3.84}, "lowest_mixture_of_other_formulas": [{"formula": "Li2WF6", "space_group": "P4_2/mnm", "share_of_atoms": 0.5, "formation_energy_eV_per_atom": -2.96, "structure_is_by_analogy": true}, {"formula": "Na2WF6", "space_group": "P4_2/mnm", "share_of_atoms": 0.5, "formation_energy_eV_per_atom": -2.916, "structure_is_from": "OQMD"}], "energy_above_that_mixture_meV_per_atom": 18}, "notes_on_the_results": {"notes": ["The lowest orders that were compared lie within 1 meV per magnetic atom of each other, so in this method the crystal would order only below about 10 K, if at all, unless other pairs of spins couple more strongly.", "The crystal's relaxation began in space group P-31c with 18 atoms in the primitive cell, and didn't keep that symmetry.", "Through its 6 F, Na shares corners with 6 Li and 6 W. Through its 6 F, Li shares edges with 3 W, and corners with 6 Na. Through its 6 F, W shares edges with 3 Li, and corners with 6 Na.", "The magnetic order is undecided, since the lowest states are too close to rank with confidence.", "Occupations of the d shells' natural orbitals, out of 1 for each spin, with U = 3 eV on W: W, majority 0.99, 0.98, 0.28, 0.26, 0.19 and minority 0.26, 0.25, 0.16, 0.13 × 2.", "The electrons with a U may settle in several states, and this is the lowest that a search found in this cell. The orbitals with a U have less symmetry than the starting structure, and the atoms were free to follow.", "The band gap is indirect, from Γ to the zone-boundary point k = (0, 1, 0). Both edges of the gap belong to the majority spin. The least direct gap within one spin lies at the zone-boundary point k = (0, 1, 0). Here k is in the reciprocal axes of the conventional cell."]}, "run_times": {"relaxation_and_ground_state": ["The learned potential PET-MAD, first guess at the structure, which DFT may not use (18 atoms): 18 s on 4 vCPUs (AMD EPYC).", "r²SCAN+U single point (18 atoms, 48 k-points, spin-polarised): 37 s on 4 vCPUs (Intel Xeon).", "r²SCAN+U search for the lowest filling of the orbitals, 3 runs (18 atoms, 12 k-points, spin-polarised, light settings): 22 s to 4.9 min each on 4 vCPUs (Intel Xeon), summing to 7.3 min.", "r²SCAN+U single point, 16 runs (18 atoms): from 7 s (32 k-points, light settings) to 58 s (48 k-points, spin-polarised) on 4 vCPUs (Intel Xeon), summing to 7.3 min.", "r²SCAN+U single point, 8 runs (36 atoms, spin-polarised, light settings): from 9 s to 18 s (both of those: 16 k-points) on 16 vCPUs (Intel Xeon), summing to 92 s.", "r²SCAN+U relaxation, 5 runs (18 atoms, spin-polarised): from 19 s (180 k-points, 2 steps) to 61 s (48 k-points, 7 steps) on 16 vCPUs (Intel Xeon), summing to 2.8 min.", "r²SCAN+U single point with band energies, 3 runs (18 atoms, spin-polarised): from 7 s (32 k-points, bands at 15 k-points) to 37 s (180 k-points, bands at 79 k-points) on 16 vCPUs (Intel Xeon), summing to 63 s.", "r²SCAN+U+SOC single point with band energies (18 atoms, 32 k-points, bands at 15 k-points): 19 s on 16 vCPUs (Intel Xeon).", "Together these used 2.6 vCPU-hours."]}}